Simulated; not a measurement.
{"formula": "Ba2Pt3AuZn4", "space_group": "P-4m2", "property": "optical response and colour of a metal", "method": {"name": "r²SCAN", "program": "dft", "known_error": "In our tests on 21 metals, its reflectance near 633 nm missed the measured one by 4 percentage points in the median, but by 19 to 28 in copper, TiN and AuAl₂, and in an earlier test by 38 in VN."}, "notes": ["The spectrum is that of independent particles, without local fields or spin–orbit coupling. The free electrons' damping isn't calculated, but taken as 0.1 eV. The transitions between bands are smeared by 0.1 eV, and their lifetimes, which would smooth peaks and dips, are left out.", "A reflectance is a flat surface's at normal incidence, and the colour is that of its mirror reflection in daylight. They and ε are means over polarisations. The film is free-standing and has that mean ε, and the sunlight is AM1.5G. The sphere is far smaller than the wavelength, and a value for a range is a mean over photon energy.", "The lowest plasmon is taken as the first energy at which ε₁ rises through zero with an ε₂ under 2, or under 5 if that zero is sharp. The strongest peak of energy loss can lie far higher. Over 8 eV ε₁ often grazes zero, so the plasmon can be many eV wide, and another zero could have counted. Its energy hasn't been tested against measurement."], "structure": {"cell": {"a": 4.559, "c": 10.194}, "sites": [["Ba", "2g", 0, 0.5, 0.248], ["Pt", "1a", 0, 0, 0], ["Pt", "2g", 0, 0.5, 0.6221], ["Au", "1b", 0.5, 0.5, 0], ["Zn", "1c", 0.5, 0.5, 0.5], ["Zn", "1d", 0, 0, 0.5], ["Zn", "2g", 0, 0.5, 0.8751]], "relaxed_in": "r²SCAN", "starting_structure": "a calculated one from the Alexandria database"}, "values": {"unscreened_plasma_energy_of_free_electrons_eV": 3.99, "least_unscreened_plasma_energy_over_polarisations_eV": 2.85, "polarisation_of_plasmon_and_onset": "across c", "lowest_plasmon_eV": 10.73, "interband_onset_eV": null, "reflectance_percent": {"450 nm": 50, "550 nm": 53, "633 nm": 61, "650 nm": 62}, "permittivity_at_633_nm": {"ε1": -7.6, "ε2": 14}, "interband_ε2": {"0.5 eV": 58, "0.75 eV": 48, "1 eV": 37, "1.25 eV": 29, "1.5 eV": 26, "2 eV": 13, "3 eV": 9.3, "5 eV": 4.5}, "plasmonic_quality_−ε1/ε2_at_633_nm": 0.53, "colour_CIELAB": {"L*": 79, "a*": 3, "b*": 4, "C*": 6}, "sunlight_absorbed_by_an_opaque_piece_percent": 39, "daylight_through_a_10_nm_film_percent": 33, "width_of_hyperbolic_range_eV": 0.0, "absorption_of_a_small_sphere_in_water_um2_per_um3": {"400 to 700 nm": 23, "700 to 1350 nm": 5.0}, "mean_interband_ε2_from_800_to_2500_nm": 38}, "ground_state": {"method": "r²SCAN", "program": "dft", "energy_above_hull_meV_per_atom": 40, "magnetic_order": "none"}, "notes_on_the_results": {"notes": ["The free electrons' plasma energy is 3.99 eV (4.4 across c and 2.8 along c). The plasmon is given for light polarised across c, where the crystal conducts best. That polarisation's ε₁ first rises through zero at 6.17 eV, but with an ε₂ of 2.4 that is too damped to count as a plasmon. With such a loss a zero counts only if its width is under a fifth of its energy, and this one's width is 2.67 eV. The lowest zero that is sharp, or has little loss, is the plasmon at 10.73 eV.", "For light polarised across c, the ε₂ of the transitions between bands is already over 1 at 0.3 eV, the lowest energy that is looked at, so no onset is given. A clear window, in which it stays under 1 just above the plasmon, is looked for only where the plasmon lies under 5 eV.", "The absorption of a small sphere of it in water has no strong, clear peak between 0.5 and 5 eV, but rises to 109 μm² per μm³ by 5 eV. The sphere's plasmon needs ε₁ near −3.5 and a small ε₂.", "From 0.48 eV to 1.34 eV, ε₁ is negative for one polarisation and positive for another, and that is the widest of several such stretches. But to count as hyperbolic it has to be larger in size than ε₂ in both, and no such range is 0.05 eV wide. Within that stretch it comes nearest at 0.64 eV, where ε is −35 + 59i across c and 22 + 37i along c."]}, "run_times": {"this_property": ["r²SCAN single point with independent-particle optics (10 atoms, 294 k-points, 147-point k-mesh for the optics, 158 bands, k·p interpolation between the k-points): 91 s on 4 vCPUs (AMD EPYC)."]}}